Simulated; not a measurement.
{"subject": "A step of wet etching: the W–O bond of WO₂(OH)–OWO₂OH, attacked in water by HF, with 6 further water molecules", "context": "The cluster is a free molecule that stands for one site of WO₃, as on the metal in an oxidising bath, with no lattice to hold it. A metal starts with at most four neighbours here, fewer than it has in many solids, and so may react far more easily than its film. Its levels include its uptake of water, which is taken to be fast, so they aren't like for like with a nonmetal's. It can take up only the case's own few waters, which it shares with any second metal, so it may still have too few. The etchant is met in dilute HF. Clusters and etchants are crossed systematically, so this needn't be a workable etch, and one step's rate isn't a film's etch rate.", "cluster_smiles": "[O]=[W](=[O])([OH])[O:2][W:1](=[O])(=[O])[OH]", "etchant_smiles": "[FH:3]", "numbered_atoms": "1 is the centre, 2 leaves it, and 3 or an atom like it attacks. Protons on N, O, S and halogens are free to move, so the names are of the starting forms.", "total_charge": 0, "method": {"search": "A learned potential (OrbMol-v2), with a correction for the solvent that we fitted to DFT, searched at random for the complexes, intermediates and saddles, with protons passing directly or by way of the other molecules. It kept only paths on which the named etchant breaks the named bond, though a water may bind the centre too, and which leave the cluster's other bonds whole. So an attack by another of the molecules, on another bond or on a capping group may be faster. It also left out structures with a further bridge to a metal, which can be much lower. Most of that search ran on a quicker network that we taught to copy the potential, which then refined the lowest. A second search tried more of the waters on each metal, and other ways of sharing them and their protons, at the minima and saddles of the likelier paths, and a third did so again at those that then seemed to decide the barrier. DFT converged those that seemed clearly lower, and ωB97M-V chose among them. B3LYP-D4 binds each of a metal's ligands about 10 kJ/mol more weakly than ωB97M-V. That, and its liking for H₃O⁺, were then allowed for in choosing those forms, the paths and the side wells. All structures are closed shells, so no path by way of radicals, or of the solid's own electrons and holes, was searched.", "structures_and_vibrations": "B3LYP-D4 in PySCF, in a C-PCM continuum of water with SMD's radii (but at least 2 Å for metals), then converged the lowest candidates, followed each saddle downhill to both its ends by relaxations in short steps, and gave the vibrations, by differences of its forces. Its basis is def2-SVP on H to F, and def2-TZVP on heavier atoms without the main groups' f functions, with diffuse functions on N, chalcogens and halogens. Every structure, vibration and energy here is from DFT or beyond. ", "energies": "Final energies are single points by PySCF, in the def2-TZVPD basis with density fitting, in SMD's continuum of water at 25 °C, with SMD18's radii for Br and I and at least 2 Å for each metal. Elements past Kr have def2's scalar-relativistic core potentials, and there is no other relativity, no spin–orbit coupling and no counterpoise correction. The second continuum is C-PCM, with 1.2 times the van der Waals radii (1.32 Å for H, and at least 2.4 Å for metals) and no surface tensions. The values in a vacuum are on the same structures. There most ions with two or more negative charges don't bind their last electrons, which only the basis holds in. CCSD(T) is a composite estimate of its basis limit in a vacuum, with ωB97M-V's solvation energy added: Hartree–Fock in quadruple zeta, MP2's correlation extrapolated from triple and quadruple zeta (both by PySCF), and Psi4's DLPNO-CCSD(T) less its local MP2 in triple zeta, with its normal cut-offs, but for a tight one on pairs and looser ones on triples. The bases are jun-cc-pV(n+d)Z for H, B to F and Al to Cl, cc-pwCVnZ for the d block, and aug-cc-pwCVnZ less its highest diffuse shell for the heavier p block, with core potentials from Cu on. The d block's outer cores and the heavier p block's d shells are correlated, and other cores are frozen. On 14 small reactions of ours, the local approximation was 0.014 eV (0.6% of their mean size) from canonical CCSD(T) on average, and at most 0.04 eV (3%), and bound every complex a little too weakly.", "charges_and_bond_orders": "Charges, Wiberg's bond orders (both in intrinsic atomic orbitals) and frontier levels are ωB97M-V's in SMD. Atoms are numbered by their lines in that point's own structure, and angles are in degrees.", "free_energies": "A free energy adds to each method's energy the zero-point and thermal terms of a rigid rotor and harmonic oscillator, with Grimme's free-rotor entropy for soft modes, at 1 mol/L. Each state is the lowest arrangement that was found for it, with no symmetry number or entropy of conformers, so values are for one bond. Changes of conformer and of hydrogen bonds, the moves of protons away from an intermediate's centre or within the reactants' and products' complexes, and a metal's uptake of water are all taken to be fast.", "barriers_and_rates": "The barrier is the largest rise in free energy along the path, from the separate reactants, their complex, or any intermediate that is reached before that rise's top. B3LYP-D4, with estimated thermal terms, judges which minima off the path are so reached. But where such a minimum seemed deep enough to raise the barrier, and its way in lay within about 30 kJ/mol of that top, ωB97M-V at 25 °C settles it for all methods. Every method's barrier is along the path that is lowest by ωB97M-V, which needn't be its own lowest. Rates are Eyring's, with no tunnelling or recrossing. The continuum is that of pure water at 25 °C at every temperature, which is a rough stand-in for a hot or concentrated bath, and its own entropy is counted in the energy. Bringing molecules together costs a gas's entropy here, so a barrier from the separate reactants probably grows too fast with temperature, by roughly 15 kJ/mol in 100 K, and these rates give no reliable activation energy."}, "known_errors": "These calculations missed their check against measurements, in every method. On 31 measured rates of molecules in water, ωB97M-V's barriers are 13 kJ/mol (17%) off on average, which is over a hundredfold in rate. It orders 49 of 53 clearly different pairs of molecules' rates rightly, but its differences are about as far off as the measured ones are large. Against 19 etch rates of Si, Ge and their compounds, each taken as one site's barrier, it's 27 kJ/mol (30%) off, and orders only 16 of 21 clear pairs rightly, so it doesn't predict selectivities. Its 22 activation energies are 30 kJ/mol (51%) too low on average. No molecule tested an oxidation, fluoride's attack on Si, or any bond of Si or Ge but Si–O, and nothing tested HfO₂, ZrO₂, a low-k film or any III–V compound but AlN. For metals, ωB97M-V's barriers are 15 kJ/mol (29%) too low on average for eight exchanges on dissolved Al and Ga. Against nine etch rates of metals' oxides they are 44 (54%) too low, and order only 8 of 14 clear pairs rightly. In our own tests, three new searches in place of the one, with an earlier and less thorough way of following them up, moved 102 barriers by 4 kJ/mol (6%) on average, 13 of them by over 10, and by at most 26. Converging and vibrating the structures again in a triple-zeta basis on every atom moved 21 smaller cases' barriers by 1.2 kJ/mol (1.4%) on average, and by at most 4. The forces leave out the grid's response. Adding it, on a finer grid, moved 34 structures' free energies by 0.3 kJ/mol on average (0.4% of a typical barrier), and by at most 3.", "separate_reactants": {"about": "The zero of every level is the cluster alone at 1 mol/L, and the etchant together with its waters at 1 mol/L, each in the continuum. Its metal has taken up no more water there, so the other levels include any that it then binds.", "cluster": {"centre": "W6", "centre's_charge": 2.16, "centre's_neighbours": [{"atoms": "W6–O5", "group": "O(W), which leaves", "length_ang": 1.892, "bond_order": 0.8, "charge": -0.81, "hydrogen_bonds_accepted": 0}, {"atoms": "W6–O7", "group": "OH", "length_ang": 1.877, "bond_order": 0.91, "charge": -0.78, "hydrogen_bonds_accepted": 0, "angle_from_the_leaving_atom": 113}, {"atoms": "W6–O8", "group": "O", "length_ang": 1.726, "bond_order": 1.68, "charge": -0.71, "hydrogen_bonds_accepted": 0, "angle_from_the_leaving_atom": 110}, {"atoms": "W6–O9", "group": "O", "length_ang": 1.725, "bond_order": 1.69, "charge": -0.71, "hydrogen_bonds_accepted": 0, "angle_from_the_leaving_atom": 109}], "highest_filled_eV": -11.31, "lowest_empty_eV": 0.129, "imaginary_modes_counted_as_real_per_cm": ["20i"]}, "etchant_with_its_waters": {"molecules": "HF + 6 H₂O", "highest_filled_eV": -11.589}}, "mechanism": "binding first: the metal takes a new group, beside its waters or in place of one, and the bond breaks afterwards", "lowest_path_found": [{"point": "the reactants' complex", "molecules": "W₂H₁₀O₁₁ + HF + 2 H₂O", "free_energy_at_25_C_kJ_per_mol": {"ωB97M-V": -59.6, "PBE0-D3(BJ)": -38.2, "r²SCAN-D4": -59.9, "LC-ωPBE-D3(BJ)": -60.3, "ωB97M-V in C-PCM": -99.1}, "energy_without_thermal_terms_by_ωB97M-V_kJ_per_mol": -140.0, "centre": "W6", "centre's_charge": 2.08, "centre's_neighbours": [{"atoms": "W6–O5", "group": "O(W), which leaves", "length_ang": 1.928, "bond_order": 0.73, "charge": -0.81, "hydrogen_bonds_accepted": 0}, {"atoms": "W6–O7", "group": "O", "length_ang": 1.743, "bond_order": 1.61, "charge": -0.71, "hydrogen_bonds_accepted": 1, "angle_from_the_leaving_atom": 100}, {"atoms": "W6–O8", "group": "O", "length_ang": 1.752, "bond_order": 1.55, "charge": -0.74, "hydrogen_bonds_accepted": 1, "angle_from_the_leaving_atom": 96}, {"atoms": "W6–O9", "group": "OH", "length_ang": 1.931, "bond_order": 0.79, "charge": -0.82, "hydrogen_bonds_accepted": 0, "angle_from_the_leaving_atom": 152}, {"atoms": "W6–O13", "group": "OH₂", "length_ang": 2.35, "bond_order": 0.21, "charge": -0.74, "hydrogen_bonds_accepted": 0, "angle_from_the_leaving_atom": 81}, {"atoms": "W6–O15", "group": "OH₂", "length_ang": 2.271, "bond_order": 0.26, "charge": -0.74, "hydrogen_bonds_accepted": 0, "angle_from_the_leaving_atom": 77}]}, {"point": "saddle 1", "what": "Between the two ends of its descents, W6–F10 forms and H19 moves from F10 to O15.", "unstable_mode_per_cm": "96i", "that_mode_mostly_changes": ["W6–F10", "O15–H19", "F10–H19"], "free_energy_at_25_C_kJ_per_mol": {"ωB97M-V": -35.9, "PBE0-D3(BJ)": -19.8, "r²SCAN-D4": -43.7, "LC-ωPBE-D3(BJ)": -34.4, "ωB97M-V in C-PCM": -68.0}, "energy_without_thermal_terms_by_ωB97M-V_kJ_per_mol": -123.8, "centre": "W6", "centre's_charge": 2.08, "centre's_neighbours": [{"atoms": "W6–O5", "group": "O(W), which leaves", "length_ang": 1.877, "bond_order": 0.84, "charge": -0.82, "hydrogen_bonds_accepted": 0}, {"atoms": "W6–O7", "group": "O", "length_ang": 1.743, "bond_order": 1.6, "charge": -0.72, "hydrogen_bonds_accepted": 1, "angle_from_the_leaving_atom": 101}, {"atoms": "W6–O8", "group": "O", "length_ang": 1.732, "bond_order": 1.66, "charge": -0.72, "hydrogen_bonds_accepted": 0, "angle_from_the_leaving_atom": 106}, {"atoms": "W6–O9", "group": "OH", "length_ang": 1.925, "bond_order": 0.78, "charge": -0.84, "hydrogen_bonds_accepted": 0, "angle_from_the_leaving_atom": 135}, {"atoms": "W6–F10", "group": "FH", "length_ang": 2.884, "bond_order": 0.05, "charge": -0.59, "hydrogen_bonds_accepted": 1, "angle_from_the_leaving_atom": 73}, {"atoms": "W6–O13", "group": "OH₂", "length_ang": 2.355, "bond_order": 0.2, "charge": -0.72, "hydrogen_bonds_accepted": 1, "angle_from_the_leaving_atom": 76}], "other_changing_bonds": [{"atoms": "F10–H19", "length_ang": 1.124, "bond_order": 0.43}, {"atoms": "O15–H19", "length_ang": 1.232, "bond_order": 0.4}]}, {"point": "intermediate 1", "what": "an intermediate with the bond whole, and a new group other than water on the metal", "molecules": "W₂H₉O₁₀F + 3 H₂O", "free_energy_at_25_C_kJ_per_mol": {"ωB97M-V": -91.2, "PBE0-D3(BJ)": -64.4, "r²SCAN-D4": -89.4, "LC-ωPBE-D3(BJ)": -88.5, "ωB97M-V in C-PCM": -131.4}, "energy_without_thermal_terms_by_ωB97M-V_kJ_per_mol": -185.4, "centre": "W6", "centre's_charge": 2.1, "centre's_neighbours": [{"atoms": "W6–O5", "group": "O(W), which leaves", "length_ang": 1.885, "bond_order": 0.83, "charge": -0.82, "hydrogen_bonds_accepted": 0}, {"atoms": "W6–O7", "group": "O", "length_ang": 1.747, "bond_order": 1.57, "charge": -0.73, "hydrogen_bonds_accepted": 1, "angle_from_the_leaving_atom": 99}, {"atoms": "W6–O8", "group": "O", "length_ang": 1.738, "bond_order": 1.66, "charge": -0.72, "hydrogen_bonds_accepted": 0, "angle_from_the_leaving_atom": 99}, {"atoms": "W6–O9", "group": "OH₂", "length_ang": 2.271, "bond_order": 0.26, "charge": -0.74, "hydrogen_bonds_accepted": 0, "angle_from_the_leaving_atom": 81}, {"atoms": "W6–F10", "group": "F", "length_ang": 1.942, "bond_order": 0.57, "charge": -0.58, "hydrogen_bonds_accepted": 0, "angle_from_the_leaving_atom": 153}, {"atoms": "W6–O13", "group": "OH₂", "length_ang": 2.302, "bond_order": 0.24, "charge": -0.76, "hydrogen_bonds_accepted": 0, "angle_from_the_leaving_atom": 84}]}, {"point": "saddle 2", "what": "Between the two ends of its descents, H28 moves from O16 to O5.", "unstable_mode_per_cm": "659i", "that_mode_mostly_changes": ["O5–H28", "O16–H28"], "free_energy_at_25_C_kJ_per_mol": {"ωB97M-V": -47.2, "PBE0-D3(BJ)": -25.2, "r²SCAN-D4": -57.2, "LC-ωPBE-D3(BJ)": -49.9, "ωB97M-V in C-PCM": -75.9}, "energy_without_thermal_terms_by_ωB97M-V_kJ_per_mol": -133.3, "centre": "W6", "centre's_charge": 2.11, "centre's_neighbours": [{"atoms": "W6–O5", "group": "O(W), which leaves", "length_ang": 2.158, "bond_order": 0.36, "charge": -0.88, "hydrogen_bonds_accepted": 1}, {"atoms": "W6–O7", "group": "O", "length_ang": 1.747, "bond_order": 1.59, "charge": -0.7, "hydrogen_bonds_accepted": 1, "angle_from_the_leaving_atom": 93}, {"atoms": "W6–O8", "group": "O", "length_ang": 1.739, "bond_order": 1.67, "charge": -0.71, "hydrogen_bonds_accepted": 0, "angle_from_the_leaving_atom": 162}, {"atoms": "W6–O9", "group": "OH", "length_ang": 1.962, "bond_order": 0.7, "charge": -0.81, "hydrogen_bonds_accepted": 1, "angle_from_the_leaving_atom": 86}, {"atoms": "W6–F10", "group": "F", "length_ang": 1.942, "bond_order": 0.58, "charge": -0.58, "hydrogen_bonds_accepted": 0, "angle_from_the_leaving_atom": 79}, {"atoms": "W6–O13", "group": "OH₂", "length_ang": 2.289, "bond_order": 0.24, "charge": -0.74, "hydrogen_bonds_accepted": 0, "angle_from_the_leaving_atom": 76}], "other_changing_bonds": [{"atoms": "O5–H28", "length_ang": 1.271, "bond_order": 0.36}, {"atoms": "O16–H28", "length_ang": 1.161, "bond_order": 0.47}]}, {"point": "intermediate 2", "what": "an intermediate with the bond whole, and a new group other than water on the metal", "molecules": "W₂H₉O₁₀F + 3 H₂O", "free_energy_at_25_C_kJ_per_mol": {"ωB97M-V": -68.6, "PBE0-D3(BJ)": -38.6, "r²SCAN-D4": -64.0, "LC-ωPBE-D3(BJ)": -65.1, "ωB97M-V in C-PCM": -108.9}, "energy_without_thermal_terms_by_ωB97M-V_kJ_per_mol": -157.8, "centre": "W6", "centre's_charge": 2.11, "centre's_neighbours": [{"atoms": "W6–O5", "group": "OH(W), which leaves", "length_ang": 2.282, "bond_order": 0.24, "charge": -0.83, "hydrogen_bonds_accepted": 0}, {"atoms": "W6–O7", "group": "O", "length_ang": 1.745, "bond_order": 1.61, "charge": -0.7, "hydrogen_bonds_accepted": 1, "angle_from_the_leaving_atom": 90}, {"atoms": "W6–O8", "group": "O", "length_ang": 1.734, "bond_order": 1.68, "charge": -0.71, "hydrogen_bonds_accepted": 0, "angle_from_the_leaving_atom": 165}, {"atoms": "W6–O9", "group": "OH", "length_ang": 1.924, "bond_order": 0.79, "charge": -0.8, "hydrogen_bonds_accepted": 1, "angle_from_the_leaving_atom": 83}, {"atoms": "W6–F10", "group": "F", "length_ang": 1.941, "bond_order": 0.57, "charge": -0.57, "hydrogen_bonds_accepted": 0, "angle_from_the_leaving_atom": 75}, {"atoms": "W6–O13", "group": "OH₂", "length_ang": 2.279, "bond_order": 0.26, "charge": -0.75, "hydrogen_bonds_accepted": 0, "angle_from_the_leaving_atom": 77}]}, {"point": "saddle 3", "what": "Between the two ends of its descents, W6–O5 breaks.", "unstable_mode_per_cm": "52i", "that_mode_mostly_changes": ["O5–W6"], "free_energy_at_25_C_kJ_per_mol": {"ωB97M-V": -28.8, "PBE0-D3(BJ)": -12.2, "r²SCAN-D4": -35.4, "LC-ωPBE-D3(BJ)": -26.8, "ωB97M-V in C-PCM": -59.0}, "energy_without_thermal_terms_by_ωB97M-V_kJ_per_mol": -120.7, "centre": "W6", "centre's_charge": 2.14, "centre's_neighbours": [{"atoms": "W6–O5", "group": "OH(W), which leaves", "length_ang": 3.295, "bond_order": 0, "charge": -0.8, "hydrogen_bonds_accepted": 1}, {"atoms": "W6–O7", "group": "O", "length_ang": 1.744, "bond_order": 1.58, "charge": -0.71, "hydrogen_bonds_accepted": 1, "angle_from_the_leaving_atom": 78}, {"atoms": "W6–O8", "group": "O", "length_ang": 1.721, "bond_order": 1.73, "charge": -0.67, "hydrogen_bonds_accepted": 0, "angle_from_the_leaving_atom": 175}, {"atoms": "W6–O9", "group": "OH", "length_ang": 1.877, "bond_order": 0.92, "charge": -0.8, "hydrogen_bonds_accepted": 0, "angle_from_the_leaving_atom": 72}, {"atoms": "W6–F10", "group": "F", "length_ang": 1.958, "bond_order": 0.54, "charge": -0.56, "hydrogen_bonds_accepted": 1, "angle_from_the_leaving_atom": 80}, {"atoms": "W6–O13", "group": "OH₂", "length_ang": 2.201, "bond_order": 0.32, "charge": -0.73, "hydrogen_bonds_accepted": 0, "angle_from_the_leaving_atom": 77}]}, {"point": "the products' complex", "molecules": "WH₆O₆ + WH₅O₅F + 2 H₂O", "free_energy_at_25_C_kJ_per_mol": {"ωB97M-V": -61.5, "PBE0-D3(BJ)": -34.7, "r²SCAN-D4": -58.4, "LC-ωPBE-D3(BJ)": -59.8, "ωB97M-V in C-PCM": -102.3}, "energy_without_thermal_terms_by_ωB97M-V_kJ_per_mol": -152.1, "centre": "W6", "centre's_charge": 2.1, "centre's_neighbours": [{"atoms": "W6–O5", "group": "OH(W), which leaves", "length_ang": 4.326, "bond_order": 0, "charge": -0.81, "hydrogen_bonds_accepted": 1}, {"atoms": "W6–O7", "group": "O", "length_ang": 1.735, "bond_order": 1.66, "charge": -0.72, "hydrogen_bonds_accepted": 0}, {"atoms": "W6–O8", "group": "O", "length_ang": 1.734, "bond_order": 1.69, "charge": -0.71, "hydrogen_bonds_accepted": 0}, {"atoms": "W6–O9", "group": "OH", "length_ang": 1.955, "bond_order": 0.71, "charge": -0.81, "hydrogen_bonds_accepted": 1}, {"atoms": "W6–F10", "group": "F", "length_ang": 1.939, "bond_order": 0.58, "charge": -0.57, "hydrogen_bonds_accepted": 0}, {"atoms": "W6–O13", "group": "OH₂", "length_ang": 2.285, "bond_order": 0.24, "charge": -0.74, "hydrogen_bonds_accepted": 0}, {"atoms": "W6–O14", "group": "OH₂", "length_ang": 2.229, "bond_order": 0.28, "charge": -0.76, "hydrogen_bonds_accepted": 0}]}], "barrier": {"at_25_C_kJ_per_mol": {"ωB97M-V": 62.4, "PBE0-D3(BJ)": 52.2, "r²SCAN-D4": 54.0, "LC-ωPBE-D3(BJ)": 61.7, "ωB97M-V in C-PCM": 72.4}, "range_over_the_methods_kJ_per_mol": 20.2, "that_range_as_percent_of_ωB97M-V's_barrier": 32, "by_ωB97M-V_it_runs": "from intermediate 1 to saddle 3", "its_parts_by_ωB97M-V_kJ_per_mol": {"energy_in_a_vacuum": 28.8, "the_continuum": 35.9, "zero_point_energy": -4.2, "thermal_enthalpy": -3.6, "minus_T_times_entropy": 5.5}, "the_same_rise_by_the_structures'_B3LYP-D4_kJ_per_mol": 57.5}, "rates": [{"celsius": 25, "barrier_by_ωB97M-V_kJ_per_mol": 62.4, "log10_of_the_rate_per_second_with_1_mol_per_L_of_etchant": {"ωB97M-V": 1.9, "PBE0-D3(BJ)": 3.6, "r²SCAN-D4": 3.3, "LC-ωPBE-D3(BJ)": 2.0, "ωB97M-V in C-PCM": 0.1}}, {"celsius": 80, "barrier_by_ωB97M-V_kJ_per_mol": 63.7, "log10_of_the_rate_per_second_with_1_mol_per_L_of_etchant": {"ωB97M-V": 3.4, "PBE0-D3(BJ)": 4.9, "r²SCAN-D4": 4.7, "LC-ωPBE-D3(BJ)": 3.6, "ωB97M-V in C-PCM": 2.0}}], "another_path": {"mechanism": "binding first: the metal takes a new group, beside its waters or in place of one, and the bond breaks afterwards", "points": ["the reactants' complex", "saddle 1", "intermediate 1", {"point": "saddle 4", "what": "Between the two ends of its descents, W6–O5 breaks.", "unstable_mode_per_cm": "15i", "that_mode_mostly_changes": ["O5–W6"], "free_energy_at_25_C_kJ_per_mol": {"ωB97M-V": -21.2, "PBE0-D3(BJ)": 1.0, "r²SCAN-D4": -23.5, "LC-ωPBE-D3(BJ)": -20.2, "ωB97M-V in C-PCM": -57.0}, "energy_without_thermal_terms_by_ωB97M-V_kJ_per_mol": -106.0, "centre": "W6", "centre's_charge": 2.13, "centre's_neighbours": [{"atoms": "W6–O5", "group": "O(W), which leaves", "length_ang": 2.967, "bond_order": 0.05, "charge": -0.68, "hydrogen_bonds_accepted": 1}, {"atoms": "W6–O7", "group": "OH", "length_ang": 1.993, "bond_order": 0.64, "charge": -0.83, "hydrogen_bonds_accepted": 1, "angle_from_the_leaving_atom": 75}, {"atoms": "W6–O8", "group": "O", "length_ang": 1.728, "bond_order": 1.69, "charge": -0.71, "hydrogen_bonds_accepted": 0, "angle_from_the_leaving_atom": 176}, {"atoms": "W6–O9", "group": "O", "length_ang": 1.776, "bond_order": 1.41, "charge": -0.77, "hydrogen_bonds_accepted": 1, "angle_from_the_leaving_atom": 79}, {"atoms": "W6–F10", "group": "F", "length_ang": 1.993, "bond_order": 0.48, "charge": -0.63, "hydrogen_bonds_accepted": 0, "angle_from_the_leaving_atom": 72}, {"atoms": "W6–O13", "group": "OH", "length_ang": 1.905, "bond_order": 0.85, "charge": -0.83, "hydrogen_bonds_accepted": 0, "angle_from_the_leaving_atom": 79}]}, "the products' complex"], "barrier_at_25_C_kJ_per_mol": {"ωB97M-V": 70.0, "PBE0-D3(BJ)": 65.4, "r²SCAN-D4": 65.9, "LC-ωPBE-D3(BJ)": 68.3, "ωB97M-V in C-PCM": 74.4}}, "net_reaction": {"about": "That bond's reaction with the neutral reagent, between separate molecules in the continuum with no explicit water, each at 1 mol/L but for water, which is pure. Against eight measured equilibria, ωB97M-V's net reactions are 28 kJ/mol (109%) too favourable for the four in which HF replaces a borate's OH, and 6 (47%) off on average for the rest. Against the NBS tables (Wagman et al., J. Phys. Chem. Ref. Data 11, Suppl. 2, 1982), ωB97M-V in SMD hydrates a lone HF 14 kJ/mol (43%) too weakly, and a water 4 kJ/mol (16%) too strongly, which by itself makes the side with HF too high.", "smiles": "F + [O]=[W](=[O])([OH])[O][W](=[O])(=[O])[OH] >> [O]=[W](=[O])([OH])[F] + [O]=[W](=[O])([OH])[OH]", "free_energy_at_25_C_kJ_per_mol": {"ωB97M-V": -12.1, "PBE0-D3(BJ)": -7.8, "r²SCAN-D4": -14.9, "LC-ωPBE-D3(BJ)": -10.4, "CCSD(T)": 1.3, "ωB97M-V in C-PCM": -11.5}, "energy_without_thermal_terms_by_ωB97M-V_kJ_per_mol": -3.3}, "other_saddles_or_held_points": {"about": "These are the structures' own B3LYP-D4 energies, with no thermal terms, above the reactants' complex. None is on the paths above.", "list": [{"between": ["the reactants' complex", "an intermediate with the bond whole, and a new group other than water on the metal"], "is_a_saddle": true, "energy_kJ_per_mol": 39.1, "changing_bonds_ang": ["W–F 3.12"]}, {"between": ["intermediate 1", "an intermediate with the bond whole, and a new group other than water on the metal"], "is_a_saddle": true, "energy_kJ_per_mol": 44.3, "changing_bonds_ang": ["W–F 2.30", "F–H 1.11", "O–H 1.25"]}]}, "starts_in_the_search": 9598, "doubts": ["Some of these results are doubtful; see the notes after them."], "series": ["MO₂(OH)–OMO₂OH, in which what changes is the element M", "WO₂(OH)–OWO₂OH with each etchant"], "structures_ang": {"the separate cluster": ["O -0.228 2.588 -0.839", "W -0.956 1.049 -1.123", "O -0.570 0.574 -2.736", "O -2.811 1.260 -0.918", "O -0.239 -0.227 0.076", "W 1.154 -0.671 1.278", "O 2.332 -1.953 0.576", "O 2.083 0.738 1.639", "O 0.449 -1.233 2.748", "H -3.438 0.774 -1.482", "H 2.223 -2.899 0.780"], "the reactants' complex": ["O 0.238 2.369 1.110", "W 0.243 0.645 1.358", "O 2.365 0.456 0.585", "O -1.353 0.304 1.983", "O -0.050 0.036 -0.414", "W -0.890 -1.300 -1.522", "O 0.353 -1.504 -2.726", "O -0.634 -2.639 -0.423", "O -2.366 -1.955 -2.580", "F 2.961 2.404 3.585", "O 1.263 0.703 3.057", "O -1.542 2.916 -1.063", "O -2.713 -0.762 -0.141", "O 0.677 -1.618 1.727", "O -1.598 0.651 -2.444", "O 2.889 -0.987 -1.569", "H 0.217 -2.158 1.035", "H -3.253 -2.002 -2.190", "H 2.279 1.718 3.370", "H 1.414 -0.126 3.538", "H 2.557 -0.118 -0.218", "H -2.404 3.139 -0.680", "H 3.064 0.290 1.237", "H -3.299 -0.081 -0.508", "H -2.395 -0.399 0.721", "H -0.943 2.819 -0.293", "H 1.616 -1.858 1.662", "H -1.594 1.494 -1.898", "H -2.445 0.617 -2.916", "H 2.050 -1.211 -2.027", "H 3.294 -1.842 -1.356"], "saddle 1": ["O -1.447 1.438 2.190", "W -0.048 0.479 1.793", "O 1.192 1.671 1.480", "O 0.420 -0.051 3.587", "O -0.469 0.040 -0.038", "W -0.616 -0.482 -1.835", "O -0.304 -2.193 -1.726", "O -2.300 -0.391 -2.231", "O 0.352 -0.076 -3.449", "F 2.191 -0.463 -1.173", "O -2.017 3.039 -0.131", "O -1.380 -1.415 2.007", "O -0.479 1.867 -1.940", "O 1.556 -1.142 1.340", "O 2.099 1.883 -1.011", "O 0.010 -3.321 0.751", "H -0.013 -4.284 0.852", "H 0.908 -0.785 -3.809", "H 2.203 0.660 -1.125", "H 1.198 -0.619 3.704", "H -1.920 2.539 0.706", "H -0.991 -2.224 1.579", "H -1.526 -1.651 2.937", "H -0.102 -3.124 -0.207", "H -2.958 2.974 -0.356", "H -0.666 2.249 -2.813", "H 1.166 -2.044 1.258", "H -1.080 2.329 -1.277", "H 1.236 2.072 -1.458", "H 1.908 -0.947 0.437", "H 1.878 1.972 -0.045"], "intermediate 1": ["O 0.810 0.727 -3.430", "W 1.103 0.834 -1.721", "O 0.704 2.490 -1.315", "O 3.035 0.930 -1.883", "O -0.522 0.031 -1.065", "W -1.756 -1.347 -0.703", "O -0.699 -2.719 -0.936", "O -2.682 -1.286 -2.172", "O -2.899 0.407 0.178", "F -3.131 -2.209 0.363", "O 1.756 0.518 0.455", "O 1.713 -2.064 1.385", "O -0.889 -1.206 1.425", "O -0.214 1.332 2.126", "O 1.678 -1.430 -1.646", "O -1.566 2.722 0.232", "H -0.748 1.990 1.622", "H -3.291 0.292 1.058", "H -2.438 1.294 0.178", "H 1.100 0.893 1.097", "H 1.865 -0.424 0.734", "H 1.933 -2.755 0.740", "H 3.530 0.945 -1.049", "H 0.009 -1.617 1.456", "H -0.751 -0.284 1.756", "H 2.173 -2.311 2.203", "H -0.081 1.691 3.016", "H 0.928 -2.046 -1.483", "H 2.141 -1.753 -2.434", "H -2.001 3.587 0.210", "H -0.807 2.765 -0.398"], "saddle 2": ["O -0.421 2.135 1.987", "W 0.249 1.745 0.437", "O 2.327 1.427 1.384", "O -1.146 1.821 -0.639", "O 0.298 -0.186 0.611", "W 1.513 -1.928 0.233", "O 2.965 -1.144 0.807", "O 1.993 -3.569 -0.083", "O 1.661 -1.251 -1.602", "F 0.712 -2.381 1.944", "O -1.747 -0.623 -1.902", "O 1.052 3.487 0.128", "O -0.571 -2.527 -0.500", "O 1.552 1.336 -1.424", "O -3.413 0.930 0.679", "O -1.790 -0.826 1.681", "H 2.707 0.527 1.216", "H 1.126 -1.677 -2.290", "H 1.498 3.672 -0.713", "H -2.717 1.407 0.170", "H -2.714 -0.682 -1.887", "H 2.999 2.072 1.111", "H -1.539 0.248 -1.494", "H -1.053 -1.824 -1.035", "H -0.585 -3.342 -1.027", "H 1.608 0.353 -1.619", "H 2.472 1.639 -1.356", "H -0.784 -0.531 1.182", "H -3.738 1.567 1.334", "H -2.491 -0.172 1.335", "H -2.023 -1.704 1.333"], "intermediate 2": ["O -1.560 1.405 2.103", "W -0.377 1.526 0.839", "O 0.177 3.343 1.124", "O -1.316 1.666 -0.616", "O -0.013 -0.460 0.727", "W 0.483 -2.103 -0.777", "O 2.143 -2.101 -0.240", "O 0.408 -3.430 -1.890", "O 0.634 -0.618 -1.992", "F -0.280 -3.038 0.743", "O -3.225 -0.889 1.025", "O -1.775 0.219 -2.875", "O -1.759 -1.801 -1.048", "O 1.285 1.159 2.403", "O 3.255 0.086 0.967", "O 1.451 1.486 -0.538", "H -2.165 0.570 -3.689", "H -0.147 -0.324 -2.523", "H -1.770 0.945 -2.211", "H 2.982 -0.785 0.590", "H -3.423 -1.569 1.688", "H 0.755 3.760 0.464", "H -2.768 -0.182 1.517", "H -2.265 -1.470 -0.253", "H -1.993 -1.191 -1.785", "H 2.097 0.725 2.022", "H 1.590 1.976 2.829", "H 2.271 1.161 -0.097", "H -0.156 -0.896 1.581", "H 1.249 0.791 -1.220", "H 4.209 0.041 1.132"], "saddle 3": ["O -1.959 2.773 -0.267", "W -0.389 2.049 -0.436", "O 0.612 3.704 -0.351", "O -0.281 1.682 -2.152", "O -0.758 0.246 0.146", "W 0.486 -2.065 -1.848", "O 1.888 -1.098 -1.472", "O 1.019 -3.250 -2.976", "O -0.460 -0.834 -2.904", "F 0.567 -2.999 -0.129", "O 0.290 -1.371 2.073", "O 1.981 0.697 2.438", "O -1.573 -2.760 -1.498", "O -0.129 2.251 1.874", "O -3.084 -0.850 -0.675", "O 1.792 1.292 -0.208", "H 1.524 -0.177 2.466", "H -0.417 0.140 -2.665", "H 2.627 0.716 3.160", "H -3.459 -0.307 -1.386", "H -0.307 -1.704 2.761", "H 1.578 3.616 -0.327", "H 0.441 -2.117 1.459", "H -1.667 -3.476 -0.847", "H -2.244 -2.035 -1.233", "H 0.647 1.748 2.240", "H 0.016 3.177 2.128", "H 2.055 1.108 0.726", "H -0.376 -0.245 0.915", "H 1.887 0.424 -0.677", "H -2.307 -0.337 -0.335"], "the products' complex": ["O -2.409 3.235 -0.668", "W -1.029 2.187 -0.740", "O 0.208 3.590 -1.253", "O -1.226 1.271 -2.218", "O -1.633 0.728 0.431", "W -0.002 -2.819 -1.433", "O 1.021 -3.765 -0.398", "O 0.239 -3.506 -3.007", "O 1.108 -1.235 -1.713", "F -1.687 -3.702 -1.054", "O -0.397 2.877 1.378", "O 1.046 -1.598 2.557", "O -1.595 -1.389 -2.231", "O -0.586 -1.685 0.396", "O 1.470 1.085 2.156", "O 0.995 1.133 -0.515", "H 0.627 -1.903 3.378", "H 1.342 -1.043 -2.635", "H 1.849 -2.138 2.467", "H 1.335 0.141 2.414", "H 0.259 2.273 1.816", "H 1.137 3.318 -1.321", "H -1.842 0.952 1.351", "H -1.429 -0.408 -2.234", "H -2.496 -1.517 -1.894", "H 0.026 -1.705 1.174", "H -0.988 -0.770 0.364", "H 1.024 0.223 -0.920", "H 0.006 3.761 1.382", "H 1.316 1.049 0.416", "H 2.310 1.361 2.552"], "saddle 4": ["O -0.937 1.122 1.897", "W 0.202 0.470 0.772", "O 1.823 0.797 1.694", "O -1.199 0.513 -0.790", "O 0.048 -1.262 0.908", "W -0.509 -3.193 -1.276", "O 1.305 -2.470 -1.676", "O -0.750 -4.392 -2.496", "O -1.186 -1.707 -1.976", "F 0.618 -4.126 0.078", "O 0.646 2.476 -0.131", "O -1.421 2.972 -1.810", "O -1.923 -3.589 -0.062", "O 1.855 3.543 2.042", "O -1.743 -2.661 2.468", "O 1.554 0.035 -1.003", "H -1.235 3.178 -2.740", "H -1.221 -0.339 -1.369", "H -2.218 3.478 -1.582", "H 2.019 -2.969 -1.249", "H 0.987 3.113 0.543", "H 1.982 1.714 2.025", "H -0.054 2.904 -0.680", "H -1.285 -3.264 3.074", "H -1.903 -3.332 0.898", "H 2.664 4.075 1.978", "H 1.340 3.942 2.762", "H 1.479 -0.915 -1.334", "H -1.384 1.338 -1.310", "H 1.486 0.621 -1.773", "H -1.041 -2.073 2.115"]}, "notes_on_the_results": {"doubts": ["For saddle 4: the surface is so flat that the vibrations don't confirm it as a saddle."]}, "run_times": ["search by a learned potential (OrbMol-v2) plus a model of solvation (31 atoms): 818 s on 32 vCPUs (Intel Xeon).", "convergence of saddles, with the descents to their ends, by B3LYP-D4 in C-PCM water, in PySCF, 13 runs (31 atoms): 827 to 2,120 s each on 16 vCPUs (AMD EPYC, Intel Xeon).", "relaxation of the lowest candidates by B3LYP-D4 in C-PCM water, in PySCF, 9 runs (31 atoms): 208 to 1,359 s each on 16 vCPUs (AMD EPYC, Intel Xeon).", "search by a learned potential (OrbMol-v2) plus a model of solvation, 5 runs (11 to 31 atoms): 97 to 2,036 s each on 16 vCPUs (AMD EPYC, Intel Xeon).", "vibrations by B3LYP-D4 in C-PCM water, in PySCF, 11 runs (31 atoms): 1,353 to 2,326 s each on 32 vCPUs (AMD EPYC, Intel Xeon).", "def2-TZVPD single points in PySCF, in four functionals in SMD water, and in ωB97M-V also in C-PCM and a vacuum, 19 runs (31 atoms): 1,484 to 2,386 s each on 8 vCPUs (AMD EPYC, Intel Xeon).", "relaxation of the lowest candidates by B3LYP-D4 in C-PCM water, in PySCF (11 atoms): 675 s on 8 vCPUs (Intel Xeon).", "vibrations by B3LYP-D4 in C-PCM water, in PySCF, 2 runs (11 to 20 atoms): 156 to 299 s each on 16 vCPUs (AMD EPYC, Intel Xeon).", "relaxation of the lowest candidates by B3LYP-D4 in C-PCM water, in PySCF, 8 runs (2 to 20 atoms): 12 to 297 s each on 4 vCPUs (AMD EPYC, Intel Xeon).", "search by a learned potential (OrbMol-v2) plus a model of solvation, 3 runs (2 to 7 atoms): 11 to 144 s each on 4 vCPUs (AMD EPYC).", "vibrations by B3LYP-D4 in C-PCM water, in PySCF, 3 runs (2 to 7 atoms): 7 to 67 s each on 4 vCPUs (AMD EPYC).", "def2-TZVPD single points in PySCF, in four functionals in SMD water, and in ωB97M-V also in C-PCM and a vacuum, 5 runs (2 to 20 atoms): 11 to 511 s each on 4 vCPUs (AMD EPYC)."]}